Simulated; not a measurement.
{"formula": "Rb2HgPdBr6", "space_group": "I4/mmm", "property": "band gap", "method": {"name": "HSE06, without phonons or spin–orbit coupling, but for the values that name the coupling", "program": "dft", "known_error": "In our tests on nine compounds of Pd, Pt or Ir without moments, none an oxide, fluoride or chloride, HSE06 missed the measured gap by 0.3 eV on average, either way."}, "notes": ["HSE06's band edges were sought on its k-mesh, at points where the ground state's bands lie at or near their edges, and where its own levels pointed to a narrower gap. So a place that symmetry doesn't fix is usually taken from those bands, and is only rough.", "The change that spin–orbit coupling makes to the gap is from HSE06 made self-consistent with it.", "Coordinates of k are in the reciprocal axes of the conventional cell."], "structure": {"cell": {"a": 7.708, "c": 10.863}, "sites": [["Rb", "4d", 0, 0.5, 0.25], ["Hg", "2a", 0, 0, 0], ["Pd", "2b", 0, 0, 0.5], ["Br", "4e", 0, 0, 0.2307], ["Br", "8h", 0.274, 0.274, 0]], "relaxed_in": "r²SCAN+rVV10", "starting_structure": "a calculated one, made by putting other elements into a structure from the Materials Project or the Crystallography Open Database and relaxing it with the learned potential PET-OMat"}, "values": {"band_gap_eV": 1.51, "gap_type": "indirect", "valence_top_at": "near k = (0.05, 0, 0.33)", "conduction_bottom_at": "zone-boundary point k = (0.5, 0.5, 0.5)", "least_direct_gap_eV": 1.74, "least_direct_gap_at": "zone-boundary point k = (0.5, 0.5, 0.5)", "band_gap_with_spin_orbit_eV": 1.52, "least_direct_gap_with_spin_orbit_eV": 1.75}, "ground_state": {"method": "r²SCAN+rVV10", "program": "dft", "energy_above_hull_meV_per_atom": 19, "band_gap_eV": 0.75, "band_gap_with_spin_orbit_eV": 0.75, "magnetic_order": "none"}, "run_times": {"this_property": ["HSE06 single point with band energies, 2 runs (10 atoms): 17 s (16 k-points, bands at 2 k-points) and 34 s (75 k-points, bands at 5 k-points) on 16 vCPUs (Intel Xeon).", "HSE06+SOC single point with band energies (10 atoms, 16 k-points, bands at 2 k-points): 1.9 min on 16 vCPUs (Intel Xeon).", "Together these used 44 vCPU-minutes."]}}